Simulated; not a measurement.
{"step": "cyclo[CH(Si)CHCHCHCH]* → (Cp)* + Si*", "abbreviations": {"Cp": "cyclopentadienyl, C5H5"}, "face": "MnP-type RhSi(011)", "about": "Part of a network of reactions for the thermal atomic layer deposition of RhSi on itself. The slab was cut from the crystal at rev-vdW-DF2's lattice (a = 5.570, b = 3.107, c = 6.393 Å), and is 7.0 Å thick, with its lowest 50% of atoms held and Si outermost. In rev-vdW-DF2 it had the lowest surface energy of 38 endings of 9 low-index faces that aren't polar, each in its smallest cell, at chemical potentials midway between those of the film's equilibria with its two neighbouring solids. In rev-vdW-DF2's tests of this slab with Cl, CO and an adatom, a finer k-mesh than the energies' moved an energy of adsorption by up to 0.02 eV (1.2%), and more held layers by 0.05 eV (3.8%), where the percentages are of those energies' mean size. The film is taken to be this form of the crystal, though it may grow in another, or be amorphous.", "method": "Plane-wave PAW DFT in our DFT code. rev-vdW-DF2 made the structures and vibrations, from starts that learned potentials proposed, and r²SCAN+rVV10, optB88-vdW and RPBE are single points on those structures. optB88-vdW is close kin to rev-vdW-DF2, so their agreement shows little, and RPBE has no dispersion, so it binds large fragments too weakly. A star marks what is adsorbed. Each fragment is alone in its cell on a clean face, where a film that grows is crowded and rough. Energies are electronic, with no zero-point energy unless they say so. The slab is Rh48Si48, with its lowest 48 atoms held, in a cell of 1.58 nm² by 25 Å, with a dipole correction. Its k-mesh is 2×2 shifted for structures and 2×2 shifted for energies, which are extrapolated from a Gaussian smearing of 0.2 eV. Each energy had a search for lower electronic states. rev-vdW-DF2's also tested for a magnet, and the other methods have spin only where it found one. Wavenumbers are with the slab held still, so by the reduced mass the stretch of a bond to one of its atoms is too low, by up to about half where that atom is much the lighter. Reactants and products are each at their lowest found, and apart, from runs that aren't among those timed here. Atoms count as bonded within 1.22 times the sum of their covalent radii plus 0.1 Å, and hollows of different stacking aren't told apart.", "search": "The learned potential PET-MAD began 18 scans and 40 guesses with the bonds half made, and refined the lowest, which it also tried at 24 other places. Another learned potential climbed from 32 copies of the lowest tops. DFT tried 4 of the lowest paths, and a lower one may exist. Moves between sites and conformers are taken to be faster than the step. One calculator jumped between all these structures, which is the likely cause of any warning on its trajectory's energy.", "known_errors": ["Against 15 barriers of small molecules on Ru, Rh, Ir and NiAl, derived from measurements (three are those of functionals that match molecular beams, one of them RPBE), the mean absolute error was 0.41 eV (46% of the mean size) in rev-vdW-DF2, 0.50 (55%) in r²SCAN+rVV10, 0.35 (39%) in optB88-vdW and 0.16 (18%) in RPBE. On average rev-vdW-DF2 put the 7 from the gas 0.56 eV (77%) too low, the 5 splittings on the surface 0.29 eV (31%) too low and the 3 recombinations 0.28 eV (22%) too high. In rev-vdW-DF2, 29 differences between them of over 0.2 eV (0.87 on average) were 58% off, and 86% had the right sign. So rev-vdW-DF2 missed our pass mark (0.2 eV and 25%, with differences under 50% off and 85% right in sign). RPBE met it. Trends between faces are barely tested. No measured case had a halogen, a precursor or a large ligand, or was on Mo or a silicide.", "A random 162 steps were searched again on PET-MAD alone, about three times as hard and from another seed. In rev-vdW-DF2 its top was over 0.1 eV lower (about 14% of a typical barrier) in 24, and that much higher in 11. Only 10 of the lower ones were converged saddles that lead to the products, and those were at most 0.5 eV lower.", "As a test of the program alone, VASP made r²SCAN+rVV10 single points on the same structures for 1099 steps of smaller fragments without spin. Its barriers differed from our DFT code's by a mean 0.004 eV (0.6% of their mean size), and by at most 0.03."], "outcome": "The top is a saddle that was converged on DFT's forces, with a negative curvature along its mode. DFT relaxations from its two sides gave the structures before and after it. Those could stop at 0.05 eV/Å, so either may be a shelf and no true minimum.", "top_above_the_reactants_eV": {"rev-vdW-DF2": 0.35, "r²SCAN+rVV10": 0.43, "optB88-vdW": 0.4, "RPBE": 0.4, "range": "0.08 eV, 20% of their mean size (0.08 eV without RPBE)"}, "reaction_energy_eV": {"rev-vdW-DF2": -0.04, "r²SCAN+rVV10": -0.02, "optB88-vdW": -0.09, "RPBE": -0.18, "range": "0.16 eV, of values near zero (0.07 eV without RPBE)", "signs": "too near zero to tell"}, "rates": {"about": "By transition-state theory, at kT/h over the highest in free energy of the top and the two sides, with no tunnelling, diffusion or count of equivalent paths. Where two fragments meet, a constant is per site, and is to be multiplied by both coverages. The adsorbate's atoms vibrate harmonically on a rigid slab, with imaginary modes and those under 50 cm⁻¹ raised to that, which understates the entropy of what is loosely bound.", "°C": [200, 300, 400], "forward": {"rev-vdW-DF2_zero_point_change_to_the_top_eV": -0.05, "rev-vdW-DF2_prefactor_over_the_top_at_300_°C_per_s": "1.5e+13", "log10_rate_constant_per_s": {"rev-vdW-DF2": [9.9, 10.5, 11.0], "r²SCAN+rVV10": [9.0, 9.8, 10.4], "optB88-vdW": [9.3, 10.1, 10.6], "RPBE": [9.4, 10.1, 10.6], "range": [0.9, 0.7, 0.6], "range_without_RPBE": [0.9, 0.7, 0.6]}}, "backward": {"rev-vdW-DF2_zero_point_change_to_the_top_eV": -0.05, "rev-vdW-DF2_prefactor_over_the_top_at_300_°C_per_s": "8.9e+11", "log10_rate_constant_per_s": {"rev-vdW-DF2": [8.3, 9.0, 9.4], "r²SCAN+rVV10": [7.6, 8.4, 8.9], "optB88-vdW": [7.2, 8.0, 8.6], "RPBE": [6.2, 7.2, 7.9], "range": [2.1, 1.8, 1.5], "range_without_RPBE": [1.1, 1.0, 0.8]}}}, "in_rev-vdW-DF2": {"apart": {"cyclo[CH(Si)CHCHCHCH]*": "Si to 3 Rh and 2 Si; C to 1 Si (×2)", "(Cp)*": "C to 1 Si", "Si*": "Si to 4 Rh and 2 Si"}, "along_the_path": {"before": {"eV_against_the_top_on_the_structures_mesh": -0.35, "parting_Si1–C2_Å": 2.0, "bonded": "Si to 3 Rh and 2 Si; C to 1 Si (×2)"}, "top": {"eV_against_the_top_on_the_structures_mesh": 0.0, "parting_Si1–C2_Å": 2.59, "bonded": "Si to 3 Rh and 2 Si; C to 1 Si (×2); C to 1 Rh"}, "after": {"eV_against_the_top_on_the_structures_mesh": -0.47, "parting_Si1–C2_Å": 3.51, "bonded": "Si to 3 Rh and 2 Si; C to 1 Si"}}, "at_the_top": {"bonds_to_the_slab_Å": {"Si1–Rh(s)": [2.34, 2.57, 2.62], "Si1–Si(s)": [2.62, 2.87], "C4–Si(s)": [2.13], "C8–Rh(s)": [2.45], "C10–Si(s)": [2.02]}, "own_bonds_Å": {"C2–C4": 1.46, "C4–C6": 1.49, "C6–C8": 1.39, "C2–C10": 1.47, "C8–C10": 1.5}, "bader_charge_e": -0.29, "bader_charges_e": {"Si1": 0.5, "C2": -0.11, "C4": -0.36, "C6": -0.09, "C8": -0.09, "C10": -0.47}, "work_function_eV": {"clean": 4.84, "with_it": 4.34}, "d_band_centre_of_the_bonded_atoms_when_clean_eV": -2.07, "largest_move_of_a_slab_atom_Å": 0.25, "wavenumbers_cm-1": "246i 101 134 153 186 191 249 308 327 530 562 654 725 747 777 829 867 888 908 931 955 1024 1063 1212 1239 1277 1328 1414 3020 3059 3099 3113 3128", "structure_Å": "Si1 0.00 0.00 0.94; C2 -2.04 0.16 2.54; H3 -1.31 0.00 3.33; C4 -3.09 -0.81 2.26; H5 -3.15 -1.73 2.86; C6 -4.31 -0.02 1.96; H7 -5.31 -0.43 1.92; C8 -3.97 1.33 1.84; H9 -4.67 2.16 1.78; C10 -2.51 1.50 2.15; H11 -2.20 2.34 2.78; Si(s) 0.92 0.11 -1.51; Rh(s) -1.42 -0.28 -0.90; Rh(s) 0.28 2.17 -0.42; Rh(s) 0.64 -2.14 -0.43; Si(s) -2.01 1.92 0.23; Si(s) -3.22 -1.44 0.23; Rh(s) -4.04 0.72 -0.53"}}, "run_times": ["a search for a fragment's poses with the learned potential PET-MAD (107 atoms): 1,056 s on 16 vCPUs (AMD EPYC).", "a search for a step's saddles with the learned potential PET-MAD (107 atoms): 1,188 s on 16 vCPUs (Intel Xeon).", "rev-vdW-DF2 search for a saddle and its ends in our DFT code, with the learned potential PET-MAD choosing the steps, 2 runs (107 atoms): 862 to 2,323 s each on 16 vCPUs (Intel Xeon).", "rev-vdW-DF2 relaxation of a slab in our DFT code (96 atoms): 34 s on 16 vCPUs (AMD EPYC).", "rev-vdW-DF2 single point on a slab in our DFT code, with a search for lower electronic states, 3 runs (96 to 107 atoms): 30 to 305 s each on 16 vCPUs (AMD EPYC).", "r²SCAN+rVV10 single point on a slab in our DFT code, with a search for lower electronic states, 2 runs (96 to 107 atoms): 138 to 293 s each on 16 vCPUs (AMD EPYC, Intel Xeon).", "optB88-vdW single point on a slab in our DFT code, with a search for lower electronic states, 2 runs (96 to 107 atoms): 26 to 65 s each on 16 vCPUs (AMD EPYC, Intel Xeon).", "RPBE single point on a slab in our DFT code, with a search for lower electronic states, 2 runs (96 to 107 atoms): 19 to 30 s each on 16 vCPUs (AMD EPYC).", "searches for saddles and their ends with a learned potential, and not DFT (107 atoms): 11 s on one shared H100.", "rev-vdW-DF2 force constants of an adsorbate by finite differences in our DFT code, 2 runs (107 atoms): 650 to 904 s each on 16 vCPUs (AMD EPYC)."]}